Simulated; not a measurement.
{"property": "core-level binding energies and their shifts (XPS)", "surface": "amorphous HfO₂ with 6.7 F per nm²", "species": "N2H4 (hydrazine), adsorbed whole. 2 of its N are each bonded to 1 Hf of the surface. It donates 1 hydrogen bond. Within the slab 1 Hf–F bond opened.", "structure_from": "r²SCAN+rVV10 in our DFT code relaxed it, after a search with a learned potential. It's the lowest structure found in which the adsorbate stays whole, and its reactions, which may lead lower, weren't searched for. In that functional it lies at -1.88 eV from the clean slab and the free adsorbate.", "slab": "The slab was cut from a glass that the learned potential PET-MAD-S 1.6 quenched from the melt, and that r²SCAN+rVV10 relaxed to zero stress. Its lower part is held, and carries three split water molecules. That potential placed the water, and annealed the slab, and r²SCAN+rVV10 then chose among several forms. The top's F atoms took the places of the hydroxyls from four split water molecules. Here its cell has 55 O, 28 Hf, 8 F, 10 H and 2 N in all, on 1.19 nm², which makes 0.84 of the added species per nm². This is one patch of 1.2 nm² of one glass, whose sites differ from each other and from other patches'. The clean face is metastable, as a rearranged form of a slab of 97 atoms lies about 0.3 eV lower in r²SCAN+rVV10.", "definition": "A binding energy is the energy that takes one electron out of that atom's core shell, with the other electrons relaxed and the nuclei held, as in the main line of an X-ray photoelectron spectrum (XPS). It counts from the clean face's vacuum level, with the substrate's own lines held where they are on the clean face, as spectra are aligned in practice. A measured spectrum counts from the sample's Fermi level, and so lies several eV lower, so it's the distances between the lines here, the substrate's included, that compare with one. A shift is this line less the other, so that a positive one is a higher binding energy. Its initial-state part is the change in the depth of the shell's Kohn–Sham level without a hole, and its final-state part is the rest, which is negative where the hole is better screened. Satellites, multiplets and vibrations are left out.", "method": "Plane-wave PAW DFT in VASP 6.6.1, in r²SCAN, HSE06 and PBEsol, all on that one structure, with a cutoff of 450 eV, real-space projectors, Gaussian smearing of 0.05 eV, the Γ point, and the Coulomb kernel cut off across the vacuum. The PAW files are O, Hf_sv_GW, F, H and N_GW. Each energy is the difference of two self-consistent total energies, with and without the hole (ΔSCF). The hole is spherical and has no spin, and the rest of the core is frozen. The runs have no spin. The electron leaves the slab. Our own classical correction turns the thin slab, with a hole in every cell, into a thick solid with one hole. It treats the hole as a charge in a layered dielectric (after Komsa and Pasquarello, Phys. Rev. Lett. 110, 095505, 2013), whose permittivity is the slab's own answer to a field in r²SCAN. With a hole the bands' fillings are held, with few or no empty bands, so VASP's warnings of too few bands and of their order are expected. The energy is minimised until a step gains under 3 meV, or for at most 16 steps (twice, if those still gain over 30), in PBEsol from the ground state's orbitals, and then in each other functional from the last one's. That aims at the state which grows out of the ground state, though where the hole pulls an empty level down, electrons can drift into it. Charges are Bader's, from critic2, and count the hole's own. They're only a rough guide to a shift, since a hole makes its atom's basin swell, and the border between two atoms of one element moves easily. So a species' gain of Bader electrons overstates what the hole draws from the slab, most of all where its atom is bonded to the surface. A bond here is a distance within about 0.4 Å of the sum of two covalent radii.", "scale": "The calculation gives only differences, so each functional is made to match one measured line of each element, which no shift depends on: N 1s at 405.52 eV in NH3 gas (as given by Jana and Herbert, 2023); Hf 4f7/2 at 14.2 eV from the Fermi level in hafnium (as given by the X-Ray Data Booklet), with HSE06 made to match r²SCAN on HfCl4 gas instead; F 1s at 694.31 eV in HF gas (as given by Beach, 1985); O 1s at 539.9 eV in H2O gas (as given by Ozaki et al., 2016). ", "known_errors": "Our lab check was on OH, water and small molecules on oxides, half of them on TiO₂. r²SCAN missed 14 measured shifts between two lines of one element in one sample by 0.30 eV on average, or 11% of their mean size (HSE06 by 0.31 eV and PBEsol by 0.29 eV), and by 1.1 at most, and had the right sign in 14 of the 14 of 0.2 eV or more. It missed 4 distances between lines of unlike elements by 0.34 eV on average, or 0.16% (HSE06 by 0.26 eV and PBEsol by 0.53 eV), and by 0.5 at most. That met our own marks. It had no case like this one, with such a species on this sort of substrate, so these values' errors may be larger. A transition metal's own line in a compound is less sure: r²SCAN missed 6 measured shifts of Ti, Cr, Fe and Co between gases by 0.45 eV on average, or 18% (HSE06 by 0.30 eV). The scale of Hf is set in a metallic crystal, and carries over to other materials less well. On such scales r²SCAN's binding energies of gases were off from measurements by -0.1 to +0.1 eV for Sn, -1.2 to -0.3 eV for Ti, -1.1 to -0.3 eV for Cr, +0.3 to +0.4 eV for Fe and +0.2 to +0.9 eV for Co (at most 0.3%), and no other element was tested. A distance between such a line and another element's has that error too, and shifts between like compounds should be surer. On the molecules by which we chose the PAW files, r²SCAN's shifts differed on average from those of all-electron PySCF, whose whole core relaxes, by 0.04 eV for N (1%; 8 molecules; 0.02 eV in the final-state part alone), 0.04 eV for Hf (2%; 3 molecules; 0.25 eV in the final-state part alone), 0.03 eV for F (3%; 8 molecules; 0.01 eV in the final-state part alone) and 0.03 eV for O (2%; 8 molecules; 0.05 eV in the final-state part alone). In tests on a few insulators and semiconductors, a line moved by 0.03 eV on average and 0.16 at most with the holes twice as far apart, at the same coverage (21 holes, in PBEsol); by 0.03 eV on average and 0.10 at most with a thicker slab (9 holes, in PBEsol); by 0.01 eV on average and 0.08 at most with a finer k-mesh (15 holes, in PBEsol); by 0.03 eV on average and 0.13 at most with a cutoff of 600 eV and exact projectors (9 holes, in r²SCAN). Between our thin slabs of one compound, the distance of the substrate's own lines from each other varies by up to about 0.4 eV (0.7 in SrTiO₃). No shift of a surface species from a free molecule was checked against measurements, and such a one also has the error of the face's vacuum level. The lines are for this coverage, and include the field of the species in the other cells. In three PBEsol tests outside metals, a quarter of the coverage moved a line by 0.14 to 0.37 eV, or 14 to 27% of the species' change to the vacuum level. A line also depends on its structure: bonds 0.02 Å shorter moved one molecule's Hf 4f by 0.22 eV.", "substrate": {"about": "Its own lines are of a hole on one atom near the clean slab's middle, which is only 7 Å under its outermost atoms, moved by their initial-state shifts to the mean of that element's atoms there.", "binding_energy_eV": {"Hf 4f7/2": {"r²SCAN": 21.88, "HSE06": 21.89, "PBEsol": 21.55}, "O 1s": {"r²SCAN": 535.63, "HSE06": 535.63, "PBEsol": 535.78}}, "standard_deviation_of_those_atoms'_levels_in_r²SCAN_eV": {"Hf": 0.26, "O": 0.31}, "electronic_permittivity_in_the_slab's_middle_in_r²SCAN": 4.3, "change_of_the_vacuum_level_from_the_clean_face's_in_r²SCAN_eV": -0.88}, "lines": [{"line": "N 1s", "atom": "N1", "which_is": "N in N2H4, bonded to 2 H and N, and to Hf of the surface", "atoms_like_it_with_itself": 2, "bond_lengths_ang": {"H": [1.02, 1.02], "N": [1.46], "surface Hf": [2.46]}, "height_over_the_clean_face's_outermost_heavy_atom_ang": -0.7, "binding_energy_eV": {"r²SCAN": 407.46, "HSE06": 407.56, "PBEsol": 407.41}, "shifts": [{"from": "free N2H4's N bonded to 2 H and N", "eV": {"r²SCAN": 1.5, "HSE06": 1.56, "PBEsol": 1.41}, "initial-state_part_in_r²SCAN_eV": 3.15, "final-state_part_in_r²SCAN_eV": -1.65}], "in_r²SCAN": {"bader_charge_without_and_with_the_hole_e": [-0.84, -0.96], "species'_gain_of_bader_electrons_with_the_hole": 0.2, "correction_for_the_hole's_images_already_included_eV": 2.74}}, {"line": "Hf 4f7/2", "atom": "Hf2", "which_is": "surface Hf bonded to 5 F and O, and to N of the species", "atoms_like_it_with_itself": 1, "bond_lengths_ang": {"F": [1.91, 2.1, 2.1, 2.12, 2.2], "O": [1.98], "species N": [2.46]}, "height_over_the_clean_face's_outermost_heavy_atom_ang": -1.7, "binding_energy_eV": {"r²SCAN": 23.22, "HSE06": 23.29, "PBEsol": 22.79}, "shifts": [{"from": "the substrate's own line", "eV": {"r²SCAN": 1.34, "HSE06": 1.4, "PBEsol": 1.24}, "initial-state_part_in_r²SCAN_eV": 0.76, "final-state_part_in_r²SCAN_eV": 0.58}], "in_r²SCAN": {"bader_charge_without_and_with_the_hole_e": [2.73, 2.92], "correction_for_the_hole's_images_already_included_eV": 2.57}}, {"line": "F 1s", "atom": "F3", "which_is": "surface F bonded to Hf", "atoms_like_it_with_itself": 1, "bond_lengths_ang": {"Hf": [2.0]}, "hydrogen_bonds": ["accepted from N, 1.98 Å from the H"], "height_over_the_clean_face's_outermost_heavy_atom_ang": -1.7, "binding_energy_eV": {"r²SCAN": 690.8, "HSE06": 690.76, "PBEsol": 690.76}, "in_r²SCAN": {"bader_charge_without_and_with_the_hole_e": [-0.77, 0.01], "correction_for_the_hole's_images_already_included_eV": 2.52}}, {"line": "Hf 4f7/2", "atom": "Hf4", "which_is": "surface Hf bonded to 4 O and 2 F, and to N of the species", "atoms_like_it_with_itself": 1, "bond_lengths_ang": {"O": [1.99, 2.06, 2.13, 2.18], "F": [2.11, 2.12], "species N": [2.46]}, "height_over_the_clean_face's_outermost_heavy_atom_ang": -3.3, "binding_energy_eV": {"r²SCAN": 22.62, "HSE06": 22.64, "PBEsol": 22.23}, "shifts": [{"from": "the substrate's own line", "eV": {"r²SCAN": 0.74, "HSE06": 0.76, "PBEsol": 0.68}, "initial-state_part_in_r²SCAN_eV": 0.58, "final-state_part_in_r²SCAN_eV": 0.16}], "in_r²SCAN": {"bader_charge_without_and_with_the_hole_e": [2.67, 2.82], "correction_for_the_hole's_images_already_included_eV": 2.35}}, {"line": "Hf 4f7/2", "atom": "Hf5", "which_is": "surface Hf bonded to 3 O and 3 F", "atoms_like_it_with_itself": 1, "bond_lengths_ang": {"O": [1.92, 2.02, 2.04], "F": [2.14, 2.15, 2.25]}, "height_over_the_clean_face's_outermost_heavy_atom_ang": -2.7, "binding_energy_eV": {"r²SCAN": 22.76, "HSE06": 22.8, "PBEsol": 22.38}, "shifts": [{"from": "the substrate's own line", "eV": {"r²SCAN": 0.87, "HSE06": 0.92, "PBEsol": 0.83}, "initial-state_part_in_r²SCAN_eV": 0.63, "final-state_part_in_r²SCAN_eV": 0.24}], "in_r²SCAN": {"bader_charge_without_and_with_the_hole_e": [2.67, 2.83], "correction_for_the_hole's_images_already_included_eV": 2.35}}], "agreement_of_the_functionals": {"shifts_whose_sign_they_agree_on": 4, "shifts_whose_sign_they_disagree_on": 0, "their_mean_span": "0.12 eV, or 11% of the shifts' mean size"}, "clean_face's_top_atoms'_binding_energies_in_r²SCAN_eV": ["F bonded to 2 Hf, 1.6 Å deep: 691.22", "Hf bonded to 5 O and F, 3.2 Å deep: 22.53", "F bonded to Hf, 0.0 Å deep: 690.53", "Hf bonded to 6 O and F, 3.5 Å deep: 22.35", "Hf bonded to 5 F and O, 1.8 Å deep: 23.44", "Hf bonded to 3 O and 4 F, 2.7 Å deep: 22.87", "Hf bonded to 4 O and 2 F, 3.4 Å deep: 22.77"], "structure": {"about": "In Å, with z along the outward normal. The atoms with lines are numbered, and the rest of the species and the slab's nearest atoms follow.", "cell_ang": [[11.045, 0.0, 0.0], [-0.301, 10.819, 0.0], [0.0, 0.0, 23.0]], "atoms": ["N1 0.00 0.00 0.00", "Hf2 -1.07 -1.97 -1.02", "F3 1.28 -7.74 -1.01", "Hf4 1.76 -0.87 -2.63", "Hf5 -1.15 -5.80 -2.02", "N 1.35 0.24 -0.48", "H 1.53 1.25 -0.47", "H 1.99 -0.20 0.18", "H -0.58 0.74 -0.40", "H -0.05 0.10 1.01", "F -1.61 -2.23 0.79", "O -1.92 -4.70 -3.38", "O -2.44 -2.32 -2.42", "O 1.20 -0.65 -4.53", "Hf 2.16 -7.30 -2.74", "O 0.73 -5.64 -2.74", "O -1.26 -7.34 -3.35", "O 3.77 -0.65 -2.28", "F 1.01 -2.19 -1.16", "F -0.61 -4.01 -0.98", "F -0.33 -0.56 -2.42", "O 2.60 -2.75 -3.17", "F -2.28 -7.45 -1.22", "O 2.20 1.22 -3.05", "F -2.55 -0.35 -0.84", "F -2.94 -4.84 -1.04", "O -4.14 -6.31 -2.89", "Hf -3.81 -4.12 -2.77", "Hf 4.57 -2.34 -3.32", "O 0.06 -3.13 -4.27", "Hf 1.70 1.22 -5.18", "O 4.18 -7.78 -2.56", "Hf -3.17 -8.19 -3.16", "Hf -3.79 -0.62 -2.50"]}, "run_times": ["the ground state of a slab in VASP, in PBEsol and then r²SCAN and then HSE06, with its answer to a field (103 atoms): 1,993 s on 16 vCPUs (Intel Xeon).", "a core hole of a slab in VASP, in PBEsol and then r²SCAN and then HSE06, 5 runs (103 atoms): 1,279 to 1,837 s each on 16 vCPUs (AMD EPYC)."]}